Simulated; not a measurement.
{"formula": "HfTi5In7", "space_group": "Imm2", "property": "relaxed structure and formation energy", "method": {"name": "r²SCAN", "program": "dft", "known_error": "On alloys and other crystals with few anions or none in our tests, it missed measured formation enthalpies by 0.05 eV per atom and volumes by 1.5% on average. Its competing phases and elements may have used any of our builds. Put on one zero, their energies agreed within 0.13 meV per atom in nine of ten, but about one magnetic run in fifty ended in another state."}, "notes": ["A learned potential took the relaxation's first steps, and DFT finished it. No distortion of lower symmetry was looked for, except any that an order of spins or orbitals brings, so the crystal may be unstable against one.", "The values with spin–orbit coupling rest on a further run, with no atom moved and the spins started along c. All the others leave it out.", "The hull is built from a list of measured and predicted phases of these elements, in the same method. Most of those were relaxed by a learned potential and then loosely by DFT, which in a few left the potential's cell as it was.", "In our tests the cohesive energies of 22 transition metals missed by 0.4 eV per atom on average, and a compound carries its elements' errors in proportion.", "The states at the Fermi level are averaged over about 0.1 eV.", "A label such as Ti1 counts that element's sites, in the structure's order.", "The formation energy is relative to hcp Hf, ω-Ti (lower in r²SCAN than its usual form) and tetragonal In.", "Our list of phases has no other structure of this formula, so none was compared.", "r²SCAN can give a metal moments that are too large, or that the real one lacks, and can choose the wrong order."], "caution": "Some of these results are doubtful; see the notes after them.", "structure": {"cell": {"a": 5.741, "b": 9.734, "c": 9.916}, "sites": [["Hf", "2a", 0, 0, 0], ["Ti", "2b", 0, 0.5, 0.3142], ["Ti", "8e", 0.2428, 0.2409, 0.8114], ["In", "2a", 0, 0, 0.3378], ["In", "2a", 0, 0, 0.7056], ["In", "2b", 0, 0.5, 0.8193], ["In", "4d", 0, 0.3118, 0.0689], ["In", "4d", 0, 0.3267, 0.5558]], "relaxed_in": "r²SCAN", "before_relaxation": {"source": "a calculated one from the Alexandria database", "space_group": "Imm2", "cell": {"a": 5.811, "b": 9.592, "c": 9.967}, "sites": [["Hf", "2a", 0, 0, 0], ["Ti", "2b", 0, 0.5, 0.3262], ["Ti", "8e", 0.2441, 0.2332, 0.8229], ["In", "2a", 0, 0, 0.3466], ["In", "2a", 0, 0, 0.7027], ["In", "2b", 0, 0.5, 0.8249], ["In", "4d", 0, 0.3141, 0.0767], ["In", "4d", 0, 0.3195, 0.5694]]}}, "values": {"formation_energy_eV_per_atom": -0.155, "energy_above_hull_meV_per_atom": 106, "cohesive_energy_eV_per_atom": 3.74, "band_gap_eV": 0.0, "states_at_fermi_level_per_eV_per_atom": 0.59, "unenhanced_sommerfeld_coefficient_mJ_per_K2_per_mol_of_atoms": 1.39, "density_g_per_cm3": 7.32, "volume_Å3_per_atom": 21.31, "magnetic_order": "ferromagnetic", "kind_of_order_is_decided_in_this_method": false, "net_moment_μB_per_formula_unit": 4.21, "formation_energy_with_spin_orbit_eV_per_atom": -0.158, "band_gap_with_spin_orbit_eV": 0.0, "states_at_fermi_level_with_spin_orbit_per_eV_per_atom": 0.59, "dimensions_of_bonding": 3, "is_polar": true, "nearest_neighbours_Å": {"Ti–Ti": 2.77, "Ti–In": 2.87, "In–In": 2.88, "Hf–In": 2.92}, "neighbours": {"Hf": "8 In at 2.92 to 3.38 Å and 6 Ti (4 at 3.31 and 2 at 3.41 Å)", "Ti1": "4 Ti at 2.77 Å, 6 In (2 at 2.93, 2 at 3.05 and 2 at 3.07 Å) and 2 Hf at 3.41 Å [distorted icosahedron]", "Ti2": "3 Ti (1 at 2.77, 1 at 2.79 and 1 at 2.95 Å), 7 In at 2.87 to 3.01 Å and 1 Hf at 3.31 Å", "In1": "3 In (2 at 2.88 and 1 at 3.65 Å), 4 Ti at 2.93 Å and 1 Hf at 3.35 Å", "In2": "1 Hf at 2.92 Å, 6 Ti (4 at 2.92 and 2 at 3.07 Å) and 7 In (2 at 3.51, 1 at 3.65 and 4 at 3.67 Å)", "In3": "6 In (2 at 2.88, 2 at 3.08 and 2 at 3.11 Å) and 4 Ti at 2.88 Å", "In4": "5 Ti (2 at 2.87, 2 at 2.99 and 1 at 3.05 Å), 6 In (3 at 3.08 to 3.17 and 3 at 3.66 to 3.67 Å) and 1 Hf at 3.11 Å", "In5": "5 Ti (2 at 2.91, 1 at 2.93 and 2 at 3.01 Å), 5 In at 3.11 to 3.51 Å and 2 Hf at 3.38 Å"}, "lowest_mixture_of_other_formulas": [{"formula": "TiIn", "space_group": "P4/mmm", "share_of_atoms": 0.769, "formation_energy_eV_per_atom": -0.263, "structure_is_from": "the Materials Project"}, {"formula": "Hf2In5", "space_group": "P4/mbm", "share_of_atoms": 0.179, "formation_energy_eV_per_atom": -0.251, "structure_is_from": "the Materials Project"}, {"formula": "HfIn", "space_group": "P4/mmm", "share_of_atoms": 0.051, "formation_energy_eV_per_atom": -0.257, "structure_is_by_analogy": true}], "energy_above_that_mixture_meV_per_atom": 106}, "notes_on_the_results": {"notes": ["The magnetic order is undecided, since the lowest states are too close to rank with confidence."]}, "run_times": {"relaxation_and_ground_state": ["The learned potential PET-MAD, first guess at the structure, which DFT may not use (13 atoms): 12 s on 4 vCPUs (Intel Xeon).", "r²SCAN single point, 2 runs (13 atoms): 22 s (160 k-points, light settings) and 23 s (32 k-points, spin-polarised) on 4 vCPUs (Intel Xeon).", "r²SCAN single point, 19 runs (spin-polarised): from 17 s (13 atoms, 192 k-points, light settings) to 3.4 min (26 atoms, 180 k-points) on 16 vCPUs, summing to 20 min.", "r²SCAN relaxation, 3 runs (spin-polarised): from 57 s (13 atoms, 160 k-points, 7 steps) to 3.9 min (26 atoms, 180 k-points, 4 steps) on 16 vCPUs (Intel Xeon), summing to 6.7 min.", "r²SCAN single point with band energies (13 atoms, 360 k-points, bands at 136 k-points, spin-polarised): 2.0 min on 16 vCPUs (Intel Xeon).", "r²SCAN single point with density of states (13 atoms, 75 k-points, 600-point k-mesh for the density of states, spin-polarised): 48 s on 16 vCPUs (Intel Xeon).", "r²SCAN+SOC single point with density of states (13 atoms, 75 k-points, 600-point k-mesh for the density of states): 76 s on 16 vCPUs (Intel Xeon).", "Together these used 8.3 vCPU-hours."]}}